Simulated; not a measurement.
{"formula": "Ca3Ag2Ga7", "space_group": "R-3m", "property": "relaxed structure and formation energy", "method": {"name": "r²SCAN", "program": "dft", "known_error": "On alloys and other crystals with few anions or none in our tests, it missed measured formation enthalpies by 0.05 eV per atom and volumes by 1.5% on average. Its competing phases and elements may have used any of our builds. Put on one zero, their energies agreed within 0.13 meV per atom in nine of ten, but about one magnetic run in fifty ended in another state."}, "notes": ["A learned potential took the relaxation's first steps, and DFT finished it. No distortion of lower symmetry was looked for, except any that an order of spins or orbitals brings, so the crystal may be unstable against one.", "The hull is built from a list of measured and predicted phases of these elements, in the same method. Most of those were relaxed by a learned potential and then loosely by DFT, which in a few left the potential's cell as it was.", "In our tests the cohesive energies of 22 transition metals missed by 0.4 eV per atom on average, and a compound carries its elements' errors in proportion.", "The states at the Fermi level are averaged over about 0.1 eV.", "A label such as Ca1 counts that element's sites, in the structure's order.", "The formation energy is relative to fcc Ca, fcc Ag and α-Ga.", "Our list of phases has no other structure of this formula, so none was compared."], "structure": {"cell": {"a": 5.553, "c": 26.549}, "sites": [["Ca", "3a", 0, 0, 0], ["Ca", "6c", 0, 0, 0.1424], ["Ag", "6c", 0, 0, 0.3371], ["Ga", "3b", 0, 0, 0.5], ["Ga", "18h", 0.1614, 0.8386, 0.2498]], "relaxed_in": "r²SCAN", "before_relaxation": {"source": "a calculated one from the Alexandria database", "space_group": "R-3m", "cell": {"a": 5.61, "c": 26.929}, "sites": [["Ca", "3a", 0, 0, 0], ["Ca", "6c", 0, 0, 0.142], ["Ag", "6c", 0, 0, 0.3368], ["Ga", "3b", 0, 0, 0.5], ["Ga", "18h", 0.1616, 0.8384, 0.2496]]}}, "values": {"formation_energy_eV_per_atom": -0.397, "energy_above_hull_meV_per_atom": 79, "cohesive_energy_eV_per_atom": 3.05, "band_gap_eV": 0.0, "states_at_fermi_level_per_eV_per_atom": 0.34, "unenhanced_sommerfeld_coefficient_mJ_per_K2_per_mol_of_atoms": 0.8, "density_g_per_cm3": 5.79, "volume_Å3_per_atom": 19.69, "magnetic_order": "none", "dimensions_of_bonding": 3, "is_polar": false, "nearest_neighbours_Å": {"Ag–Ga": 2.69, "Ga–Ga": 2.69, "Ca–Ga": 3.19, "Ca–Ag": 3.21}, "neighbours": {"Ca1": "6 Ag at 3.21 Å, 12 Ga at 3.55 Å and 2 Ca at 3.78 Å", "Ca2": "12 Ga (6 at 3.19, 3 at 3.25 and 3 at 3.27 Å) and 4 Ca (3 at 3.45 and 1 at 3.78 Å)", "Ag": "6 Ga (3 at 2.69 and 3 at 2.79 Å), 3 Ca at 3.21 Å and 3 Ag at 3.21 Å", "Ga1": "6 Ga at 2.76 Å and 6 Ca at 3.27 Å [icosahedron]", "Ga2": "2 Ag at 2.69 and 2.79 Å, 5 Ga (2 at 2.69, 1 at 2.76 and 2 at 2.86 Å) and 5 Ca (2 at 3.19, 1 at 3.25 and 2 at 3.55 Å) [icosahedron]"}, "lowest_mixture_of_other_formulas": [{"formula": "Ca3Ag3Ga8", "space_group": "Immm", "share_of_atoms": 0.583, "formation_energy_eV_per_atom": -0.429, "structure_is_from": "OQMD"}, {"formula": "CaGa2", "space_group": "P6_3/mmc", "share_of_atoms": 0.375, "formation_energy_eV_per_atom": -0.601, "structure_is_from": "the Materials Project"}, {"formula": "Ag", "share_of_atoms": 0.042}], "energy_above_that_mixture_meV_per_atom": 79}, "notes_on_the_results": {"notes": ["The relaxed crystal is itself among the listed phases, one built by analogy with a form of Ca₃Ag₂Al₇.", "No moments survive from a start with parallel spins."]}, "run_times": {"relaxation_and_ground_state": ["The learned potential PET-MAD, first guess at the structure, which DFT may not use (12 atoms): 10 s on 4 vCPUs (Intel Xeon).", "r²SCAN single point, 4 runs (12 atoms): from 7 s (49 k-points, spin-polarised) to 14 s (392 k-points) on 4 vCPUs (AMD EPYC), summing to 41 s.", "r²SCAN relaxation, 2 runs (12 atoms): 9 s (196 k-points, 5 steps) and 11 s (392 k-points, 4 steps) on 16 vCPUs (AMD EPYC).", "r²SCAN single point with band energies (12 atoms, 196 k-points, bands at 98 k-points): 12 s on 16 vCPUs (AMD EPYC).", "Together these used 12 vCPU-minutes."]}}